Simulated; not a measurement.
{"formula": "Rb3Ac2US6", "space_group": "C2/m", "property": "refractive index and optical absorption", "method": {"name": "r²SCAN+rVV10 by independent particles, moved to HSE06's gap, without excitons, local fields, phonons or spin–orbit coupling", "program": "dft", "known_error": "We have no test on magnets, and in our tests on 54 other crystals with direct gaps over 1.2 eV, it missed the refractive index measured below the gap by 3% on average."}, "notes": ["Spin–orbit coupling, which is left out, splits a partly filled f shell, and may change the gap and this spectrum markedly.", "The onsets share the error of HSE06's gap. We have no test on such magnets, and in our tests on four magnetic dioxides of actinides HSE06 missed the measured gap by 0.3 eV on average.", "Coordinates of k are in the reciprocal axes of the conventional cell.", "The remaining notes are on the crystal's structure and ground state.", "A partly filled 5f shell has several states in r²SCAN, and a calculation can end in one that is up to 0.1 eV per atom above the lowest, with another gap and another ranking of the magnetic orders.", "The ground state's moments on uranium are the spins alone, without the orbital moments that spin–orbit coupling brings. The real moments on uranium, and their order, may be quite different, or they may vanish.", "r²SCAN puts the filled 5f levels of uranium too high and the empty ones too low, so the real gap may be much wider than r²SCAN's.", "r²SCAN+rVV10 can choose the wrong magnetic order, or give one to a crystal that really has none."], "caution": "Some of these results are doubtful; see the notes after them.", "values": {"refractive_index_at_long_wavelengths": 2.18, "electronic_permittivity": 4.75, "refractive_index_at_589_nm": 1.96, "refractive_index_at_589_nm_by_polarisation": {"along b": 1.92, "along a": 1.93, "perpendicular to the ab plane": 2.03}, "birefringence_at_long_wavelengths": 0.181, "birefringence_at_589_nm": 0.113, "abbe_number": null, "onset_of_direct_absorption_at_1_per_μm_eV": 1.29, "onset_above_band_gap_eV": 0.03, "onset_of_direct_absorption_at_10_per_μm_eV": 4.34, "direct_absorption_at_589_nm_per_μm": 3.5, "efficiency_of_an_ideal_solar_cell_0.5_μm_thick_by_direct_absorption_percent": 30.1}, "structure": {"cell": {"a": 7.547, "b": 13.072, "c": 8.024, "beta": 108.29}, "sites": [["Rb", "2a", 0, 0, 0], ["Rb", "4g", 0, 0.3321, 0], ["Ac", "4h", 0, 0.1665, 0.5], ["U", "2d", 0, 0.5, 0.5], ["S", "4i", 0.2472, 0, 0.7041], ["S", "8j", 0.2285, 0.3395, 0.7041]], "relaxed_in": "r²SCAN+rVV10", "starting_structure": "a calculated one from the Alexandria database"}, "ground_state": {"method": "r²SCAN+rVV10", "program": "dft", "energy_above_hull_meV_per_atom": 10, "magnetic_order": "ferromagnetic", "kind_of_order_is_decided_in_this_method": false}, "notes_on_the_results": {"notes": ["Every transition is moved up by 0.94 eV, which makes the least direct gap 1.28 eV, as in HSE06. The band gap in HSE06 is 1.26 eV, and without phonons nothing is absorbed between the two.", "The transition across r²SCAN+rVV10's least direct gap, at the zone-boundary point k = (0, 1, 0), is weak: its Kane energy 2|p|²/m is 0.13 eV, as a mean over polarisations. That is summed over the 2 transitions within about 0.03 eV of the lowest. The first transition at that point whose mean Kane energy is 1 eV or more lies 2.89 eV higher.", "The polarisations' onsets lie close together: their spread, from where one reaches 1 per μm to where all do, is 0.02 eV.", "Up to 8 eV, the mean ε₂, smoothed by 0.1 eV, has peaks of 1.7 at 1.5 eV, 4.0 at 5.2 eV and 6.3 at 7.7 eV.", "Light of 589 nm lies above the direct gap, so the index there is the real part of a complex one, which we haven't tested and which can change fast with the wavelength. The mean index doesn't rise from 656 nm to 486, where it is 2.05 and 2.03, so it has no Abbe number.", "Sunlight (AM1.5G) offers 37.3 mA/cm² above the band gap of 1.26 eV, of which a film 500 nm thick on a mirror, with no reflection at its front, absorbs 34.1. With only the radiative loss of a perfect absorber with that gap, a film's efficiency would be 30.1%. That is as uncertain as the absorption near the edge.", "The shift exceeds the gap that it corrects, so the strength of the absorption near the edge is uncertain. Where that absorption is strong, the index is uncertain too, even at long wavelengths. In a magnet one shift for all transitions is crude, and those within an ion's own shell, which colour many such crystals, are missing. With uranium, spin–orbit coupling could lower the edge by anything from almost nothing to about 1.2 eV, and no value from this spectrum is corrected for that. If p, d or f levels of uranium form a band edge, spin–orbit coupling mixes them, which can brighten a weak or forbidden transition, though not one that parity forbids. r²SCAN+rVV10 misplaces the f levels of uranium, so the transitions from or to them are unreliable.", "The remaining notes are on the crystal's structure and ground state.", "The magnetic order is undecided, since the lowest states are too close to rank with confidence.", "The gap depends on the order: in r²SCAN+rVV10 and on the same k-points, another state, with opposed spins and no net moment, has a gap that is 0.08 eV wider."]}, "run_times": {"this_property": ["HSE06 single point with band energies, 2 runs (12 atoms, 3×3×3 k-mesh, bands at 6 k-points, spin-polarised): 7.1 to 9.7 min each on 32 vCPUs (Intel Xeon).", "PBEsol+U single point, 2 runs (12 atoms, 8 k-points, spin-polarised): 36 s to 4.1 min each on 4 vCPUs (Intel Xeon).", "PBEsol+U search for the lowest filling of the orbitals (12 atoms, 8 k-points, spin-polarised, light settings): 4.1 min on 4 vCPUs (Intel Xeon).", "r²SCAN+rVV10 single point with independent-particle optics, 2 runs (12 atoms, 120 k-points, spin-polarised): 3.3 min (1 k-point for the optics, 53 empty bands) and 15 min (102 empty bands, k·p interpolation between the k-points) on 16 vCPUs (Intel Xeon).", "Together these used 15 vCPU-hours."]}}